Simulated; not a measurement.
{"property": "adsorption energy", "adsorbate": "CpH", "adsorbate_name": "cyclopentadiene", "adsorbate_formula": "C5H6", "surface": "Ir(111), with a quarter layer of O in fcc hollows (2×2)", "definition": "The energy of the slab with one adsorbate, less those of the relaxed clean slab and the free adsorbate, so that a negative one means binding. It has no zero-point, thermal or spin–orbit term.", "method": "Plane-wave PAW DFT, with a dipole correction and Gaussian smearing of 0.2 eV, extrapolated to none. r²SCAN+rVV10 relaxed the slabs at a cutoff of 570 eV with a shifted 2×2 mesh, and their energies are single points with a shifted 3×3 mesh. rev-vdW-DF2 and vdW-DF2 each relaxed the lowest structure and its references again, with no search of its own (so a looser form may be lower in it) and with the slab scaled to its own lattice, at 510 eV (570 for vdW-DF2). The free adsorbate is in a box, at Γ with 0.01 eV of smearing, relaxed from a conformer that the learned potential OrbMol chose. The DFT code's cutoffs are the middle of a smooth edge, and its single points have its search for lower electronic states. The slab's runs have no spin.", "slab": "The slab was cut from the bulk crystal, with 4 atomic layers. The lowest 2 are held at the bulk's places. Its cell has 64 Ir and 4 O, and one adsorbate on one side, which is 0.98 per nm².", "search": "The learned potential PET-MAD with D3 and another learned potential proposed poses from 240 starts and 64 further moves. DFT took a few steps in 10 trials, and went on to relax 5. The search was for the whole molecule, and didn't look for its reactions, whose products may lie much lower. Starts were put in contact, so a barrier may lie between the gas and a structure here.", "known_errors": "This sort of face wasn't checked against measurements. On others r²SCAN+rVV10 mostly bound small adsorbates too strongly, with mean errors of 23% for atoms, radicals and CO on bare metals, 31% for other molecules there and 41% on bare conducting compounds. Against the RPA on its own structures, on Cu, Ru, Mo and TiN, r²SCAN+rVV10 bound molecules more strongly by 0.42 eV on average (44%, in 38 cases), and atoms and radicals by 0.45 eV (12%, in 17). rev-vdW-DF2 did so by 21% and 13%. In 70 random cases, two searches that were at least as thorough as this one differed by over 0.05 eV in five (by up to 1.2 eV, or about 50%), and in a sixth only one of them found a minimum with the molecule whole. So a lower structure is missed in a few per cent or more. In 25 cases, 1.3 to 2 times the area moved the energy by 0.02 eV on average (1%), and 0.19 at most. On ten metallic faces two more held layers moved CO's and O's energies by 0.06 eV on average (2%), and by 0.13 at most. ", "adsorption_energy_eV": {"r²SCAN+rVV10": -1.96, "rev-vdW-DF2": -1.68, "vdW-DF2": -0.28}, "agreement": "The 3 functionals agree on the sign. They span 1.68 eV, or 86% of r²SCAN+rVV10's value.", "in_r²SCAN+rVV10": {"geometry": {"about": "A bond here is a distance within 0.4 Å of the sum of two covalent radii, or 0.3 Å with H.", "binding": "3 of its C are each bonded to 1 Ir of the surface; 1 of its C is bonded to 1 O of the surface. Within the slab 1 Ir–O bond opened.", "bonds_to_the_surface": {"adsorbate C (which had bonds to 2 C and 1 H) to surface Ir (which had 1 O among its neighbours)": {"ang": [2.13], "bond_index_ICOBI": [0.57]}, "adsorbate C (which had bonds to 2 C and 1 H) to surface O (which had bonds to 3 Ir)": {"ang": [1.43], "bond_index_ICOBI": [0.92]}, "adsorbate C (which had bonds to 2 C and 1 H) to surface Ir": {"ang": [2.2, 2.25], "bond_index_ICOBI": [0.49, 0.38]}}, "height_of_its_lowest_C_over_the_outermost_O_ang": 0.73, "its_most_changed_bonds_free_and_adsorbed_ang": {"C–C": [[1.346, 1.54], [1.346, 1.419], [1.495, 1.548], [1.459, 1.484]], "C–H": [[1.08, 1.094], [1.082, 1.09], [1.097, 1.092], [1.08, 1.084]]}, "largest_move_in_the_slab_but_for_H_ang": {"O": 1.02}, "shortest_distance_to_its_periodic_images_ang": 6.75}, "parts_of_the_energy_eV": {"straining_the_slab": 1.66, "straining_the_adsorbate": 2.64, "joining_the_two_in_those_shapes": -6.26}, "rVV10's_term_within_the_whole_eV": -0.64, "bader_charges_e": {"net_on_the_adsorbate's_atoms": 0.51, "at_its_closest_bonds_before_and_after": {"surface Ir (which had 1 O among its neighbours)": [0.23, 0.11], "surface O (which had bonds to 3 Ir)": [-0.83, -0.99], "adsorbate C (which had bonds to 2 C and 1 H)": [-0.04, -0.11], "surface Ir": [-0.06, 0.07]}}, "dipole_of_the_free_adsorbate_debye": 0.54, "work_function_clean_and_covered_eV": [5.76, 4.7], "d_band_centre_of_the_clean_site_from_the_fermi_level_eV": {"Ir": -2.52}, "other_relaxed_structures": [{"binding": "3 of its C are each bonded to 1 Ir of the surface; 1 of its C is bonded to 1 O of the surface. Within the slab 2 Ir–O bonds opened.", "closest_bonds": ["adsorbate C (which had bonds to 2 C and 1 H) to surface Ir (which had 1 O among its neighbours), 2.10 Å", "adsorbate C (which had bonds to 2 C and 1 H) to surface Ir, 2.13 Å"], "energy_from_the_same_zero_eV": -1.91}, {"binding": "1 of its C is bonded to 1 O of the surface; 3 of its C are each bonded to 1 Ir of the surface. Within the slab 2 Ir–O bonds opened.", "closest_bonds": ["adsorbate C (which had bonds to 2 C and 1 H) to surface O (which had bonds to 3 Ir), 1.38 Å", "adsorbate C (which had bonds to 2 C and 1 H) to surface Ir (which had 1 O among its neighbours), 2.14 Å"], "energy_from_the_same_zero_eV": -1.91}, {"binding": "4 of its C are each bonded to 1 Ir of the surface.", "closest_bonds": ["adsorbate C (which had bonds to 2 C and 1 H) to surface Ir (which had 1 O among its neighbours), 2.13 Å", "adsorbate C (which had bonds to 2 C and 1 H) to surface Ir (which had 1 O among its neighbours), 2.17 Å"], "energy_from_the_same_zero_eV": -1.61}], "structure": {"about": "In Å, from the slab's nearest atom, with z along the outward normal.", "cell_ang": [[10.844, 0.0, 0.0], [-5.422, 9.391, 0.0], [0.0, 0.0, 29.0]], "adsorbate": ["C 0.20 -2.45 0.44", "C 0.35 -1.01 0.95", "C 1.85 -0.84 1.31", "C 2.55 -2.05 0.72", "C 1.57 -3.04 0.49", "H -0.57 -3.04 0.94", "H -0.30 -0.83 1.81", "H 2.23 0.14 1.01", "H 1.97 -0.91 2.40", "H 3.54 -2.30 1.07", "H 1.72 -4.09 0.71"], "nearest_atoms_of_the_slab": ["O 0.00 0.00 0.00", "O 2.63 -5.66 -0.39", "Ir -0.15 -2.53 -1.66", "Ir 2.54 -2.44 -1.44", "Ir 1.21 -4.87 -1.69", "O 5.31 -0.91 -0.40", "Ir 1.21 -0.05 -1.70", "Ir 3.90 -0.10 -1.64", "Ir 5.29 -2.53 -1.62", "Ir -1.46 -4.83 -1.65", "Ir -1.46 -0.12 -1.65", "Ir 3.98 -4.79 -1.63", "Ir 2.61 2.19 -1.64", "Ir -2.82 -2.48 -1.70", "O -2.85 -5.61 -0.38"]}}, "as_the_other_functionals_relaxed_it": {"rev-vdW-DF2": {"lattice_longer_by_percent": 0.6, "bond_from_its_C_to_Ir_ang": 2.14}, "vdW-DF2": {"lattice_longer_by_percent": 4.0, "binding": "1 of its C is bonded to 1 O of the surface; 3 of its C are each bonded to 1 Ir of the surface. Within the slab 1 Ir–O bond opened.", "bond_from_its_C_to_O_ang": 1.46}}, "orbital_levels_from_the_vacuum_eV": {"about": "An empty level within 1.2 eV of the vacuum is left out.", "r²SCAN+rVV10": {"free_adsorbate": {"highest_filled": -5.47, "lowest_empty": -1.32}}}, "runs_below": "They are those on the slab with its adsorbate, and any that ran out of memory. The references' had like inputs, and are left out with their warnings. The first steps were stopped after six on purpose, which the DFT code can call a failure.", "run_times": ["relaxations with a learned potential, and not DFT (79 atoms): 29 s on one shared H100.", "search for poses with the learned potential PET-MAD-S 1.6.0 and D3 (79 atoms): 1,155 s on 16 vCPUs (AMD EPYC).", "r²SCAN+rVV10 first steps from several poses in the DFT code, 3 runs (79 atoms): 508 to 1,197 s each on 8 vCPUs (AMD EPYC).", "r²SCAN+rVV10 relaxation, 2 runs (79 atoms): 154 to 251 s each on 8 vCPUs (AMD EPYC).", "r²SCAN+rVV10 single point, 5 runs (79 atoms): 531 to 1,043 s each on 8 vCPUs (AMD EPYC, Intel Xeon).", "rev-vdW-DF2 relaxation (79 atoms): 223 s on 8 vCPUs (AMD EPYC).", "rev-vdW-DF2 single point (79 atoms): 173 s on 8 vCPUs (AMD EPYC).", "vdW-DF2 relaxation (79 atoms): 282 s on 8 vCPUs (AMD EPYC).", "vdW-DF2 single point (79 atoms): 113 s on 16 vCPUs (AMD EPYC)."]}